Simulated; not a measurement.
{"property": "formation energy and charge levels of a defect in a 2D semiconductor or insulator", "host": "monolayer SnS (puckered)", "formula": "SnS", "defect": "a vacancy on a site of S beside a vacancy on a site of S in the same plane of atoms", "symbol": "v_S–v_S", "series": ["Atoms on a site of S, beside a vacancy on a site of S in the same plane of atoms, in monolayer SnS, with what is put in changing", "Monolayers with a vacancy on the site of an anion beside a vacancy on the site of an anion in the same plane of atoms, with the host changing"], "method": "Plane-wave PAW DFT in our DFT code, on a free-standing monolayer that repeats only in its plane, with no symmetry and no vibrations. r²SCAN+rVV10 made 87 rough relaxations in a cell of 48 sites at one k-point, from different sites, remade bonds, random moves and net spins, and from the lowest neutral shapes among 120 relaxations in the learned potential PET-MAD and in another. r²SCAN+rVV10 relaxed the lowest few at each charge in the main cell of 100 sites at Γ, and HSE06, which has no dispersion here, relaxed the lowest few of those, and each charge's shape at the next. r²SCAN+rVV10 also tried HSE06's lowest. rev-vdW-DF2 relaxed only r²SCAN+rVV10's lowest, or failing that HSE06's. Each of these three functionals has its own lattice, which is held. Forces were brought under 0.025 eV/Å. The charges from −2 to +2 were tried. The screened hybrid is a single point on HSE06's structure. It is r²SCAN with a share of exact exchange that follows the sheet's calculated screening, from 10% at short range to 100% at long range. Spin–orbit coupling is only in the values that name it, which are single points with any moment along the normal. Each listed charge's lowest state in the main cell was tested by our DFT code's search for lower electronic states. A charged cell is corrected to a lone defect by our own form of the dielectric-slab correction (after Komsa and others, Phys. Rev. X 4, 031044), with r²SCAN+rVV10's static polarisabilities and the far atoms' potentials.", "lab_check_and_known_error": "This kind missed its lab check for levels, sites and ionisation energies, and passed it for the type of doping. The levels were measured by tunnelling in Mo and W dichalcogenides on substrates, while these sheets are free, and are themselves uncertain by 0.1 to 0.35 eV. With spin–orbit shifts added, HSE06's one-electron levels missed 21 measured depths by 0.30 eV on average (14% of the gap, against a mark of 10%), mostly by being shallower, and ordered 87% of clearly different pairs rightly. Its charge transition levels missed 12 by 0.29 eV (15%), the screened hybrid's by 0.27 (14%), and both ordered only 55% rightly. HSE06 had the measured type of doping in 24 of 26 cases, and the site, shape or spin in 10 of 14, some of them measured on thicker crystals, and two hosts' ionisation energies missed by 3% on average. Before doubtful measurements were set aside those were 25 of 29, 10 of 15 and, for three hosts, 6%. No formation energy was checked against a measurement. In r²SCAN+rVV10, and mostly in Mo and W dichalcogenides, a cell about twice as large moved formation energies and levels by 0.02 eV on average (under 1% of the mean energy or gap), though a shallow carrier's can move by 0.2. In that functional VASP repeated 49 formation energies to 0.02 eV on average (0.7% of their mean size), and 99 levels to under 0.01 eV (0.3% of the gap). In 59 cases from across this kind, a search with three times the starts found an HSE06 state that was over 0.1 eV lower (4% of a typical gap) at 10 of 195 charges, by up to 0.85 eV, though at none in a Mo or W dichalcogenide.", "definitions": "A defect counts as named while its guests stay near their sites and no other atom leaves its own by most of a bond. Other defects of the same atoms, such as swaps, weren't searched in full. Charge transition levels are thermodynamic, between the lowest shapes and spins found at each charge, and include the weakly screened energy of charging a sheet in vacuum. Of the band gaps, only the screened hybrid's and G₀W₀'s have that energy too, so a level just beyond another method's edge (a negative depth) can be inside a free sheet's gap. The screened hybrid's depths can be a few tenths of an eV too large, as its gap is mostly wider than G₀W₀'s and lacks spin–orbit coupling. A substrate or a dielectric would narrow the gap, and make donors and acceptors shallower. A carrier spreads over the cell if its mean weight on the outer half of the atoms is over 60% of that on all. A charge that is only such a carrier isn't counted, and a method that doesn't hold a charge has no value for its levels. A defect that is positive at mid-gap acts as a donor, and one that is negative as an acceptor, while a neutral one may still be a deep trap. There two charges are given where a level lies within 0.1 eV, and a neutral defect's spread carrier counts as given up. The screening length is 2π times the in-plane polarisability. One-electron levels are Kohn–Sham eigenvalues above that method's valence band, aligned by the far atoms with no charge correction. They're among the ten bands on either side of the last filled one, less those that spread over the cell. Without spin or spin–orbit coupling each holds two electrons. HSE06's solid reservoirs have r²SCAN+rVV10's cells, which are scaled to its own minimum unless they hold layers, chains or molecules. In a limit that is rich in one of the host's elements, the monolayer sets the other's, and no further compound is considered. A method in which the monolayer is unstable against its elements has no such limits. Heights count from the bent sheet, and nearest atoms are in Å from the defect's middle, with z along the normal. Moments are Hirshfeld's. A small v is a vacancy.", "notes": ["In HSE06 and r²SCAN+rVV10 neutral v_S–v_S is metastable, since the same atoms are lower as another defect, which is described at the end. No barrier between them was calculated, and no other neutral value is of that form.", "v_S–v_S(+2) bends or strains the whole cell, so its energy depends on the cell's size.", "v_S–v_S(+2) fits the model of its charge poorly, so its correction is less sure.", "v_S–v_S(-2) bends or strains the whole cell, so its energy depends on the cell's size.", "v_S–v_S(-2) fits the model of its charge poorly, so its correction is less sure.", "At the charge -1 the atoms ended as another defect than HSE06's, or didn't settle, in rev-vdW-DF2, so those values are left out.", "At the charge -2 the atoms ended as another defect than HSE06's, or didn't settle, in rev-vdW-DF2, so those values are left out.", "The charge +3 wasn't tried, and may be stable too.", "In HSE06 and the screened hybrid the charge -1 is stable over less than 0.15 eV, which is within the method's error."], "host_values": {"lattice_constants_Å": {"HSE06": [3.965, 4.439], "r²SCAN+rVV10": [3.959, 4.353], "rev-vdW-DF2": [4.053, 4.243]}, "bonds_in_HSE06_Å": {"Sn–S": [2.57, 2.66]}, "band_gap_eV": {"HSE06": 2.23, "screened hybrid": 3.08, "r²SCAN+rVV10": 1.87, "rev-vdW-DF2": 1.51, "r²SCAN+rVV10 with spin–orbit coupling": 1.79, "G₀W₀ from r²SCAN, on HSE06's structure": 3.07}, "valence_band_from_the_vacuum_eV": {"HSE06": -5.21, "screened hybrid": -5.67, "r²SCAN+rVV10": -4.95, "rev-vdW-DF2": -4.79, "r²SCAN+rVV10 with spin–orbit coupling": -4.96}, "static_screening_length_in_r²SCAN+rVV10_Å": 79.6, "carriers_trapped_by_the_perfect_sheet": {"about": "In the same cells and methods, the sheet with no defect was searched for a pair of holes or of electrons that traps itself, from joined atoms and broken bonds, and in HSE06 for a single carrier, from a few distortions. A positive depth means that they are lower trapped than in the band, and a negative one that the state is metastable. No barrier to trapping was calculated, and none of this was checked against a measurement.", "states": [{"carriers": "an electron", "structure_in_HSE06": "Of the host's atoms, these have drawn together: S–Sn from 3.37 to 2.67 Å. Of the host's atoms, these have drawn apart: S–Sn from 2.66 to 3.12 Å, S–Sn from 2.66 to 3.15 Å and S–Sn from 2.66 to 3.26 Å. The sheet bends by 0.3 Å across the cell. The largest moment is 0.31 μB, on Sn.", "transition": "(0/-1)", "below_the_conduction_band_eV": {"HSE06": -0.44, "screened hybrid": -0.01}}, {"carriers": "two electrons", "structure_in_HSE06": "Of the host's atoms, these have drawn together: S–Sn from 3.37 to 2.61 Å, S–Sn from 3.37 to 2.69 Å, S–Sn from 3.37 to 2.75 Å and Sn–Sn from 4.16 to 3.01 Å. Of the host's atoms, these have drawn apart: S–Sn from 2.66 to 3.18 Å, S–Sn from 2.66 to 3.24 Å and S–Sn from 2.66 to 3.52 Å. The sheet bends by 0.4 Å across the cell.", "transition": "(0/-2)", "below_the_conduction_band_eV": {"HSE06": -0.16, "screened hybrid": 0.28, "r²SCAN+rVV10": -0.3}}, {"carriers": "a hole", "structure_in_HSE06": "No bond is made or broken. The sheet bends by 0.2 Å across the cell. The largest moment is 0.32 μB, on Sn.", "transition": "(+1/0)", "above_the_valence_band_eV": {"HSE06": -0.15, "screened hybrid": 0.23}}, {"carriers": "two holes", "structure_in_HSE06": "Of the host's atoms, these have drawn together: S–Sn from 3.37 to 2.60 Å (×2). Of the host's atoms, these have drawn apart: S–Sn from 2.66 to 3.47 Å (×2). The sheet bends by 0.5 Å across the cell.", "transition": "(+2/0)", "above_the_valence_band_eV": {"HSE06": -0.08, "screened hybrid": 0.26, "r²SCAN+rVV10": -0.36}}]}, "formation_energy_eV_per_formula_unit": {"HSE06": -0.82, "r²SCAN+rVV10": -0.77, "rev-vdW-DF2": -0.83}}, "formation_energy_when_neutral_eV": {"caution": "Some of these results are doubtful; see the notes after them.", "from α-S": {"HSE06": 4.1, "r²SCAN+rVV10": 4.22, "rev-vdW-DF2": 4.01}, "Sn-rich": {"HSE06": 2.46, "r²SCAN+rVV10": 2.69, "rev-vdW-DF2": 2.34}, "S-rich": {"HSE06": 4.1, "r²SCAN+rVV10": 4.22, "rev-vdW-DF2": 4.01}, "notes_on_the_results": {"caution": ["At the charge 0 the same atoms were 0.1 eV lower as another defect, in HSE06, which isn't counted."]}}, "energy_to_part_it_into_its_two_neutral_defects_eV": {"HSE06": 0.33, "r²SCAN+rVV10": 0.33, "rev-vdW-DF2": 0.03}, "charge_with_the_Fermi_level_at_mid_gap": {"HSE06": "0", "screened hybrid": "0", "r²SCAN+rVV10": "0"}, "charges_stable_within_the_gap": {"HSE06": [2, 0, -1, -2], "screened hybrid": [2, 0, -1, -2]}, "charge_transition_levels": [{"transition": "(+2/+1)", "from_the_vacuum_eV": {"HSE06": -4.36, "screened hybrid": -4.42, "r²SCAN+rVV10": -4.42, "rev-vdW-DF2": -4.35, "r²SCAN+rVV10 with spin–orbit coupling": -4.43}, "above_the_valence_band_eV": {"HSE06": 0.86, "screened hybrid": 1.25, "r²SCAN+rVV10": 0.54, "rev-vdW-DF2": 0.44, "r²SCAN+rVV10 with spin–orbit coupling": 0.53}, "below_the_conduction_band_eV": {"HSE06": 1.38, "screened hybrid": 1.83, "r²SCAN+rVV10": 1.33, "rev-vdW-DF2": 1.07, "r²SCAN+rVV10 with spin–orbit coupling": 1.26}, "notes_on_the_results": {"caution": ["In HSE06 the charge +1 is never the lowest (negative U)."]}}, {"transition": "(+1/0)", "caution": "Some of these results are doubtful; see the notes after them.", "from_the_vacuum_eV": {"HSE06": -4.38, "screened hybrid": -4.43, "r²SCAN+rVV10": -4.44, "rev-vdW-DF2": -4.28, "r²SCAN+rVV10 with spin–orbit coupling": -4.46}, "above_the_valence_band_eV": {"HSE06": 0.83, "screened hybrid": 1.25, "r²SCAN+rVV10": 0.51, "rev-vdW-DF2": 0.51, "r²SCAN+rVV10 with spin–orbit coupling": 0.5}, "below_the_conduction_band_eV": {"HSE06": 1.4, "screened hybrid": 1.84, "r²SCAN+rVV10": 1.35, "rev-vdW-DF2": 1.0, "r²SCAN+rVV10 with spin–orbit coupling": 1.28}, "notes_on_the_results": {"caution": ["At the charge 0 the same atoms were 0.1 eV lower as another defect, in HSE06, which isn't counted. In HSE06 the charge +1 is never the lowest (negative U)."]}}, {"transition": "(0/-1)", "caution": "Some of these results are doubtful; see the notes after them.", "from_the_vacuum_eV": {"HSE06": -3.54, "screened hybrid": -3.63, "r²SCAN+rVV10": -3.55, "r²SCAN+rVV10 with spin–orbit coupling": -3.57}, "above_the_valence_band_eV": {"HSE06": 1.68, "screened hybrid": 2.04, "r²SCAN+rVV10": 1.4, "r²SCAN+rVV10 with spin–orbit coupling": 1.39}, "below_the_conduction_band_eV": {"HSE06": 0.56, "screened hybrid": 1.05, "r²SCAN+rVV10": 0.47, "r²SCAN+rVV10 with spin–orbit coupling": 0.4}, "notes_on_the_results": {"caution": ["At the charge 0 the same atoms were 0.1 eV lower as another defect, in HSE06, which isn't counted."]}}, {"transition": "(-1/-2)", "from_the_vacuum_eV": {"HSE06": -3.46, "screened hybrid": -3.5, "r²SCAN+rVV10": -3.44, "r²SCAN+rVV10 with spin–orbit coupling": -3.46}, "above_the_valence_band_eV": {"HSE06": 1.75, "screened hybrid": 2.17, "r²SCAN+rVV10": 1.51, "r²SCAN+rVV10 with spin–orbit coupling": 1.5}, "below_the_conduction_band_eV": {"HSE06": 0.49, "screened hybrid": 0.91, "r²SCAN+rVV10": 0.36, "r²SCAN+rVV10 with spin–orbit coupling": 0.28}}, {"transition": "(+2/0)", "caution": "Some of these results are doubtful; see the notes after them.", "from_the_vacuum_eV": {"HSE06": -4.37, "screened hybrid": -4.42, "r²SCAN+rVV10": -4.43, "rev-vdW-DF2": -4.32, "r²SCAN+rVV10 with spin–orbit coupling": -4.44}, "above_the_valence_band_eV": {"HSE06": 0.84, "screened hybrid": 1.25, "r²SCAN+rVV10": 0.53, "rev-vdW-DF2": 0.47, "r²SCAN+rVV10 with spin–orbit coupling": 0.52}, "below_the_conduction_band_eV": {"HSE06": 1.39, "screened hybrid": 1.83, "r²SCAN+rVV10": 1.34, "rev-vdW-DF2": 1.03, "r²SCAN+rVV10 with spin–orbit coupling": 1.27}, "notes_on_the_results": {"caution": ["At the charge 0 the same atoms were 0.1 eV lower as another defect, in HSE06, which isn't counted."]}}], "agreement_of_the_methods": "HSE06, r²SCAN+rVV10 and rev-vdW-DF2 agree on the sign of the formation energy from the elements, and span 0.21 eV, or 5% of the largest. HSE06, screened hybrid and r²SCAN+rVV10 agree on its charge at mid-gap. From the vacuum, the 4 functionals' (+2/+1) levels span 0.07 eV, or 3% of HSE06's gap. From the vacuum, the 4 functionals' (+1/0) levels span 0.16 eV, or 7% of HSE06's gap. From the vacuum, the 3 functionals' (0/-1) levels span 0.09 eV, or 4% of HSE06's gap. From the vacuum, the 3 functionals' (-1/-2) levels span 0.06 eV, or 3% of HSE06's gap. From the vacuum, the 4 functionals' (+2/0) levels span 0.11 eV, or 5% of HSE06's gap.", "states": [{"charge": 2, "method": "HSE06", "net_spin_μB": 0, "structure": "One S lies 0.85 Å inwards and 1.06 Å sideways from a site of S, with 4 Sn at 2.66 (×2), 2.69 and 2.86 Å. A site of S is empty, and around it Sn–Sn is 3.18, 3.29 and 3.52 Å, against 3.96 and 4.16 Å in the perfect sheet. A site of S is empty, and around it Sn–Sn is 4.21, 4.62 and 4.69 Å, against 3.96 and 4.16 Å in the perfect sheet. Of the host's atoms, these have drawn together: S–Sn from 3.37 to 2.61 Å, S–Sn from 3.37 to 2.66 Å, S–Sn from 3.37 to 2.71 Å and Sn–Sn from 4.16 to 3.18 Å. Of the host's atoms, these have drawn apart: S–Sn from 2.66 to 3.25 Å, S–Sn from 2.66 to 3.46 Å and S–Sn from 2.66 to 3.75 Å. The sheet bends by 0.2 Å across the cell.", "Bader_charges_e": ["S -1.06"], "one_electron_levels_in_the_gap_eV": {"HSE06": ["0.32: filled, 76% on Sn, 24% on S"], "r²SCAN+rVV10 with spin–orbit coupling": ["0.17 (×2): filled"]}, "charge_correction_eV": 1.97, "nearest_atoms": ["S 0.15 -0.33 -0.32", "Sn -0.56 1.97 0.88", "Sn -3.81 2.52 1.04", "Sn -2.22 0.74 -1.54", "Sn -0.05 -1.96 1.77", "Sn 2.07 0.41 -2.00", "Sn 4.03 2.69 1.51", "S 3.33 2.45 -0.96", "Sn 3.86 -1.70 1.38", "Sn -3.98 -1.72 1.33", "Sn 1.88 -4.11 -1.45", "Sn -2.03 -4.18 -1.50", "S -1.97 -3.51 0.98", "S 1.88 -3.49 1.06", "S -0.20 3.07 -1.42", "S 3.92 -1.21 -1.15", "S -3.95 -1.28 -1.19", "S -5.91 0.85 0.88", "S -4.05 3.09 -1.44"], "next_states_found": [{"higher_by_eV": {"HSE06": 0.19}, "net_spin_μB": 0, "structure": "One Sn lies 0.56 Å outwards and 1.14 Å sideways from a site of S, with 1 S at 2.60 Å and 2 Sn at 2.99 and 3.16 Å. From it, that site's other neighbours are 1 Sn at 3.64 Å. One S lies 0.78 Å inwards and 1.33 Å sideways from a site of S, with 3 Sn at 2.60 (×2) and 2.75 Å. From it, that site's other neighbours are 1 Sn at 4.48 Å. One S lies 0.59 Å inwards and 0.99 Å sideways from a site of S, with 4 Sn at 2.65 (×2), 2.72 and 2.84 Å. One Sn lies 0.45 Å inwards and 0.95 Å sideways from a site of Sn, with 3 S at 2.58 and 2.71 (×2) Å. A site of Sn is empty. A site of S is empty. Of the host's atoms, these have drawn together: S–Sn from 3.37 to 2.75 Å. The sheet bends by 0.4 Å across the cell."}, {"higher_by_eV": {"HSE06": 0.34}, "net_spin_μB": 0, "structure": "One Sn lies 0.98 Å inwards and 1.11 Å sideways from a site of Sn, with 2 S at 2.58 and 2.86 Å and 2 Sn at 3.13 Å. A site of S is empty, and around it Sn–Sn is 4.34 Å, against 4.16 Å in the perfect sheet. A site of S is empty, and around it Sn–Sn is 4.33 Å, against 4.16 Å in the perfect sheet. Of the host's atoms, these have drawn together: S–Sn from 3.37 to 2.78 Å (×2). The sheet bends by 0.4 Å across the cell."}]}, {"charge": 1, "method": "HSE06", "net_spin_μB": 1, "structure": "One Sn lies 0.90 Å inwards and 1.01 Å sideways from a site of Sn, with 1 S at 2.58 Å and 2 Sn at 3.08 Å. A site of S is empty, and around it Sn–Sn is 4.46 Å, against 4.16 Å in the perfect sheet. A site of S is empty, and around it Sn–Sn is 4.48 Å, against 4.16 Å in the perfect sheet. The sheet bends by 0.4 Å across the cell.", "largest_moments_μB": ["Sn 0.43", "Sn 0.19", "Sn 0.19", "S 0.08"], "Bader_charges_e": ["Sn +0.23"], "one_electron_levels_in_the_gap_eV": {"HSE06": ["0.22: up, filled, 82% on Sn, 18% on S", "0.57: up, filled, 77% on Sn, 23% on S", "0.48: down, filled, 84% on Sn, 16% on S", "1.63: down, empty, 81% on Sn, 19% on S"], "r²SCAN+rVV10 with spin–orbit coupling": ["0.06: filled", "0.25: filled", "0.43: filled", "1.16: empty"]}, "charge_correction_eV": 0.47, "nearest_atoms": ["Sn -0.01 0.11 0.22", "S 0.00 1.82 -1.72", "Sn -3.98 1.41 1.12", "Sn 4.00 1.42 1.14", "Sn 1.89 -1.16 -1.85", "Sn -1.89 -1.17 -1.86", "Sn -3.85 -3.25 1.39", "Sn 3.86 -3.25 1.40", "Sn 0.00 -3.24 0.90", "S 1.95 3.82 0.77", "S -1.95 3.82 0.77", "S 3.86 -2.67 -1.10", "S -3.86 -2.68 -1.11", "S 0.00 -3.08 -1.65", "S 3.88 1.56 -1.39", "S -3.88 1.56 -1.40", "S -5.90 -0.45 0.96", "S 5.91 -0.44 0.96"], "next_states_found": [{"higher_by_eV": {"HSE06": 0.02}, "net_spin_μB": 1, "structure": "One Sn lies 0.89 Å inwards and 0.98 Å sideways from a site of Sn, with 1 S at 2.57 Å and 2 Sn at 3.10 and 3.13 Å. A site of S is empty, and around it Sn–Sn is 4.04 Å, against 4.16 Å in the perfect sheet. A site of S is empty, and around it Sn–Sn is 4.57 Å, against 4.16 Å in the perfect sheet. Of the host's atoms, these have drawn together: S–Sn from 3.37 to 2.76 Å. The sheet bends by 0.4 Å across the cell."}, {"higher_by_eV": {"HSE06": 0.03}, "net_spin_μB": 1, "structure": "One S lies 0.80 Å inwards and 0.85 Å sideways from a site of S, with 4 Sn at 2.62, 2.64, 2.72 and 2.84 Å. A site of S is empty, and around it Sn–Sn is 3.15, 3.31 and 3.52 Å, against 3.96 and 4.16 Å in the perfect sheet. A site of S is empty, and around it Sn–Sn is 3.21, 3.80 and 4.10 Å, against 3.96 and 4.16 Å in the perfect sheet. Of the host's atoms, these have drawn together: Sn–Sn from 4.16 to 3.15 Å. The sheet bends by 0.3 Å across the cell."}]}, {"charge": 0, "method": "HSE06", "net_spin_μB": 0, "structure": "One Sn lies 1.08 Å inwards and 0.79 Å sideways from a site of Sn, with 1 S at 2.57 Å and 4 Sn at 3.09 Å. One Sn lies 0.09 Å inwards and 1.22 Å sideways from a site of Sn, with 2 S at 2.54 and 2.69 Å and 1 Sn at 3.10 Å. From it, that site's other neighbours are 1 S at 3.74 Å. One Sn lies 0.08 Å inwards and 1.26 Å sideways from a site of Sn, with 2 S at 2.54 and 2.68 Å and 1 Sn at 3.10 Å. From it, that site's other neighbours are 1 S at 3.81 Å. A site of S is empty. A site of S is empty. The sheet bends by 0.5 Å across the cell.", "Bader_charges_e": ["Sn -0.04", "Sn +0.83", "Sn +0.82"], "one_electron_levels_in_the_gap_eV": {"HSE06": ["0.03: filled, 75% on Sn, 25% on S", "0.35: filled, 75% on Sn, 25% on S", "2.03: empty, 78% on Sn, 22% on S"], "r²SCAN+rVV10 with spin–orbit coupling": ["0.24 (×2): filled", "1.62 (×2): empty", "1.76 (×2): empty"]}, "nearest_atoms": ["Sn 0.00 -0.29 -0.06", "Sn 2.74 0.63 1.08", "Sn -2.72 0.63 1.09", "S 3.70 0.93 -1.26", "S -3.70 0.92 -1.24", "S 0.00 1.37 -2.01", "S -1.99 3.19 0.72", "S 1.98 3.19 0.71", "S 5.90 -1.38 1.02", "S -5.94 -1.40 1.04", "Sn 1.74 -1.84 -2.09", "Sn -1.75 -1.83 -2.08", "Sn 3.82 -3.83 1.30", "Sn -3.83 -3.83 1.31", "S 5.87 3.12 1.08", "S -5.88 3.12 1.09", "Sn 0.00 -3.91 0.72", "S -3.73 -3.24 -1.18", "S 3.72 -3.24 -1.19", "Sn -2.07 2.92 -1.91", "Sn 2.06 2.93 -1.92", "Sn 7.81 0.31 1.43", "Sn -7.84 0.30 1.44"], "next_states_found": [{"higher_by_eV": {"HSE06": 0.0}, "net_spin_μB": 0, "structure": "One Sn lies 0.91 Å inwards and 0.94 Å sideways from a site of Sn, with 1 S at 2.61 Å and 3 Sn at 3.03, 3.06 and 3.09 Å. One Sn lies 1.23 Å sideways from a site of Sn, with 2 S at 2.57 and 2.73 Å and 1 Sn at 3.03 Å. From it, that site's other neighbours are 1 S at 3.80 Å. A site of S is empty. A site of S is empty, and around it Sn–Sn is 4.64 Å, against 4.16 Å in the perfect sheet. The sheet bends by 0.4 Å across the cell."}, {"higher_by_eV": {"HSE06": 0.07}, "net_spin_μB": 0, "structure": "One Sn lies 0.44 Å inwards and 1.03 Å sideways from a site of Sn, with 2 S at 2.57 and 2.67 Å and 2 Sn at 3.17 and 3.32 Å. A site of S is empty, and around it Sn–Sn is 3.13 Å, against 4.16 Å in the perfect sheet. A site of S is empty, and around it Sn–Sn is 3.50 Å, against 4.16 Å in the perfect sheet. Of the host's atoms, these have drawn together: Sn–Sn from 4.16 to 3.13 Å. The sheet bends by 0.2 Å across the cell."}]}, {"charge": -1, "method": "HSE06", "net_spin_μB": 1, "structure": "One Sn lies 0.89 Å inwards and 1.08 Å sideways from a site of Sn, with 1 S at 2.54 Å and 3 Sn at 2.96, 3.02 and 3.18 Å. One Sn lies 0.28 Å outwards and 0.57 Å sideways from a site of S, with 1 S at 2.66 Å and 2 Sn at 2.96 and 3.11 Å. A site of S is empty, and around it Sn–Sn is 4.42 Å, against 4.16 Å in the perfect sheet. A site of Sn is empty, and around it S–S is 3.82 Å, against 3.66 Å in the perfect sheet. The sheet bends by 0.5 Å across the cell.", "largest_moments_μB": ["Sn 0.20", "Sn 0.18", "Sn 0.18", "Sn 0.09", "Sn 0.06"], "Bader_charges_e": ["Sn +0.16", "Sn +0.35"], "one_electron_levels_in_the_gap_eV": {"HSE06": ["0.15: up, filled, 76% on Sn, 25% on S", "0.31: up, filled, 73% on Sn, 27% on S", "0.80: up, filled, 78% on Sn, 22% on S", "0.32: down, filled, 81% on Sn, 19% on S", "0.51: down, filled, 76% on Sn, 24% on S", "1.43: down, empty, 79% on Sn, 21% on S"], "r²SCAN+rVV10 with spin–orbit coupling": ["0.02: filled", "0.12: filled", "0.22: filled", "0.36: filled", "0.66: filled", "1.09: empty"]}, "charge_correction_eV": 0.54, "nearest_atoms": ["Sn -1.33 -0.12 0.22", "Sn 1.46 -0.43 1.15", "S 2.79 0.87 -0.75", "Sn -4.23 0.90 1.06", "S -0.85 1.49 -1.69", "Sn 1.28 -1.51 -1.76", "S 5.36 -1.32 1.04", "Sn -2.50 -1.66 -2.10", "Sn 3.14 -3.52 1.13", "S 5.11 3.33 1.30", "Sn -4.53 -3.62 1.16", "S 1.15 3.43 1.03", "Sn -0.70 -3.60 0.73", "S -2.76 3.49 0.80", "Sn 4.91 2.66 -1.13", "S -4.54 -3.11 -1.34", "S -6.42 -0.89 0.87", "S 3.28 -3.22 -1.39", "S -4.62 1.37 -1.39", "Sn 7.18 0.50 1.50"], "next_states_found": [{"higher_by_eV": {"HSE06": 0.15}, "net_spin_μB": 1, "structure": "One Sn lies 0.41 Å inwards and 1.11 Å sideways from a site of Sn, with 1 S at 2.61 Å and 2 Sn at 3.08 and 3.20 Å. One Sn lies 0.22 Å inwards and 1.06 Å sideways from a site of Sn, with 2 S at 2.59 and 2.74 Å and 1 Sn at 3.23 Å. A site of S is empty, and around it Sn–Sn is 3.98 Å, against 4.16 Å in the perfect sheet. A site of S is empty. The sheet bends by 0.3 Å across the cell."}]}, {"charge": -2, "method": "HSE06", "net_spin_μB": 0, "structure": "One Sn lies 0.91 Å inwards and 1.23 Å sideways from a site of Sn, with 1 S at 2.56 Å and 3 Sn at 2.98 (×2) and 2.99 Å. One Sn lies 0.37 Å outwards and 0.36 Å sideways from a site of S, with 1 S at 2.73 Å and 2 Sn at 2.99 and 3.05 Å. A site of S is empty, and around it Sn–Sn is 4.68 Å, against 4.16 Å in the perfect sheet. A site of Sn is empty, and around it S–S is 3.81 Å, against 3.66 Å in the perfect sheet. Of the host's atoms, these have drawn together: S–Sn from 3.37 to 2.75 Å. Of the host's atoms, these have drawn apart: S–Sn from 2.66 to 3.39 Å. The sheet bends by 0.6 Å across the cell.", "Bader_charges_e": ["Sn +0.07", "Sn +0.23"], "one_electron_levels_in_the_gap_eV": {"HSE06": ["0.35: filled, 77% on Sn, 23% on S", "0.52: filled, 77% on Sn, 23% on S", "0.75: filled, 81% on Sn, 19% on S"], "r²SCAN+rVV10 with spin–orbit coupling": ["0.22 (×2): filled", "0.36 (×2): filled", "0.61 (×2): filled"]}, "charge_correction_eV": 2.14, "nearest_atoms": ["Sn -1.43 -0.13 0.16", "Sn 1.37 -0.57 1.12", "S 2.83 0.87 -0.68", "Sn -3.88 1.10 1.31", "S -0.83 1.53 -1.70", "Sn 1.40 -1.55 -1.77", "Sn -2.43 -1.65 -2.19", "S 5.44 -1.34 0.99", "S 5.16 3.36 1.34", "Sn 3.20 -3.48 1.01", "Sn -0.54 -3.46 0.57", "Sn -4.41 -3.57 1.12", "S 1.21 3.46 1.08", "S -2.70 3.54 0.83", "Sn 4.92 2.63 -1.08", "S -4.56 1.41 -1.16", "S -4.47 -3.09 -1.37", "S -6.48 -1.04 0.94", "Sn 7.24 0.46 1.50"]}], "lowest_neutral_shapes_of_the_search": [{"method": "r²SCAN+rVV10, roughly, in the small cell", "above_the_lowest_eV": 0.0, "net_spin_μB": 0, "structure": "One Sn lies 0.71 Å outwards and 0.72 Å sideways from a site of S, with 1 S at 2.69 Å and 3 Sn at 2.99, 3.01 and 3.07 Å. One S lies 1.40 Å inwards and 1.10 Å sideways from a site of Sn, with 3 Sn at 2.61 and 2.69 (×2) Å. One S lies 0.67 Å inwards and 0.81 Å sideways from a site of S, with 4 Sn at 2.62, 2.64, 2.73 and 2.85 Å. One Sn lies 0.32 Å inwards and 1.07 Å sideways from a site of Sn, with 3 S at 2.59, 2.69 and 2.73 Å. A site of S is empty. A site of S is empty, and around it Sn–Sn is 3.61 Å, against 3.96 Å in the perfect sheet. Of the host's atoms, these have drawn together: S–Sn from 3.31 to 2.65 Å and S–Sn from 3.31 to 2.76 Å. Of the host's atoms, these have drawn apart: S–Sn from 2.67 to 3.15 Å, S–Sn from 2.67 to 3.31 Å and S–Sn from 2.67 to 3.37 Å. The sheet bends by 0.2 Å across the cell."}, {"method": "r²SCAN+rVV10, roughly, in the small cell", "above_the_lowest_eV": 0.03, "net_spin_μB": 0, "structure": "One Sn lies 1.04 Å inwards and 0.82 Å sideways from a site of Sn, with 1 S at 2.56 Å and 4 Sn at 3.05, 3.08 (×2) and 3.10 Å. One Sn lies 1.31 Å sideways from a site of Sn, with 2 S at 2.55 and 2.68 Å and 1 Sn at 3.08 Å. From it, that site's other neighbours are 1 S at 3.86 Å. One Sn lies 0.07 Å inwards and 1.20 Å sideways from a site of Sn, with 2 S at 2.55 and 2.68 Å and 1 Sn at 3.10 Å. From it, that site's other neighbours are 1 S at 3.76 Å. A site of S is empty. A site of S is empty. The sheet bends by 0.3 Å across the cell."}, {"method": "r²SCAN+rVV10, roughly, in the small cell", "above_the_lowest_eV": 0.06, "net_spin_μB": 0, "structure": "One Sn lies 0.48 Å inwards and 1.02 Å sideways from a site of Sn, with 2 S at 2.58 and 2.69 Å and 2 Sn at 3.15 and 3.30 Å. A site of S is empty, and around it Sn–Sn is 3.12 Å, against 4.17 Å in the perfect sheet. A site of S is empty, and around it Sn–Sn is 3.55 Å, against 4.17 Å in the perfect sheet. Of the host's atoms, these have drawn together: Sn–Sn from 4.17 to 3.12 Å. The sheet bends by 0.2 Å across the cell."}, {"method": "r²SCAN+rVV10, roughly, in the small cell", "above_the_lowest_eV": 0.06, "net_spin_μB": 0, "structure": "One Sn lies 0.83 Å inwards and 0.91 Å sideways from a site of Sn, with 1 S at 2.60 Å and 3 Sn at 3.04 and 3.09 (×2) Å. One Sn lies 0.09 Å inwards and 1.12 Å sideways from a site of Sn, with 2 S at 2.57 and 2.76 Å and 1 Sn at 3.04 Å. From it, that site's other neighbours are 1 S at 3.61 Å. A site of S is empty. A site of S is empty, and around it Sn–Sn is 4.59 Å, against 4.17 Å in the perfect sheet. Of the host's atoms, these have drawn together: S–Sn from 3.31 to 2.80 Å. The sheet bends by 0.2 Å across the cell."}], "the_same_neutral_atoms_as_another_defect": {"lower_by_eV": {"HSE06": 0.12, "r²SCAN+rVV10": 0.04}, "method": "HSE06", "net_spin_μB": 0, "structure": "One Sn lies 0.41 Å inwards and 0.93 Å sideways from a site of S, with 1 S at 2.67 Å and 3 Sn at 2.82, 2.97 and 3.13 Å. One Sn lies 0.95 Å inwards and 1.15 Å sideways from a site of Sn, with 2 S at 2.54 and 2.59 Å and 2 Sn at 2.82 and 3.02 Å. One Sn lies 0.21 Å outwards and 1.04 Å sideways from a site of Sn, with 2 S at 2.57 and 2.63 Å and 1 Sn at 3.02 Å. From it, that site's other neighbours are 1 S at 3.76 Å. A site of Sn is empty. A site of S is empty. The sheet bends by 0.3 Å across the cell."}, "run_times": ["r²SCAN+rVV10 single point in our DFT code (48 atoms): 20 s on 4 vCPUs (AMD EPYC).", "r²SCAN+rVV10 rough relaxations of the search, up to eight in turn, in our DFT code, 17 runs (46 atoms): 94 to 1,111 s each on 4 vCPUs (AMD EPYC, Intel Xeon).", "relaxations with a learned potential, and not DFT (46 atoms): 35 s on one shared H100.", "relaxations with the learned potential PET-MAD, and not DFT (46 atoms): 86 s on 16 vCPUs (Intel Xeon).", "r²SCAN+rVV10 single point in our DFT code, 7 runs (98 to 100 atoms): 27 to 104 s each on 16 vCPUs (AMD EPYC, Intel Xeon).", "r²SCAN+rVV10 relaxation in our DFT code, 14 runs (98 atoms): 79 to 740 s each on 16 vCPUs (AMD EPYC, AMD EPYC 9755, Intel Xeon, Intel Xeon 6975P-C).", "HSE06 single point in our DFT code (100 atoms): 14 s on one H100.", "HSE06 relaxation in our DFT code, 22 runs (98 atoms): 134 to 1,581 s each on 16 vCPUs (AMD EPYC, AMD EPYC 9755, Intel Xeon, Intel Xeon 6975P-C).", "r²SCAN+rVV10 search for a lower electronic state in our DFT code, 7 runs (98 atoms): 127 to 346 s each on 16 vCPUs (AMD EPYC, Intel Xeon).", "HSE06 search for a lower electronic state in our DFT code (98 atoms): 1,678 s on 16 vCPUs (AMD EPYC 9755).", "HSE06 relaxation in our DFT code (98 atoms): 21 s on one H100.", "HSE06 search for a lower electronic state in our DFT code, 7 runs (98 atoms): 28 to 34 s each on one H100.", "screened hybrid single point in our DFT code (100 atoms): 29 s on one H100.", "screened hybrid single point with a search for a lower electronic state in our DFT code, 5 runs (98 atoms): 37 to 85 s each on one H100.", "rev-vdW-DF2 single point in our DFT code (100 atoms): 29 s on 16 vCPUs (AMD EPYC).", "rev-vdW-DF2 relaxation with a search for a lower electronic state in our DFT code, 5 runs (98 atoms): 71 to 489 s each on 16 vCPUs (AMD EPYC, Intel Xeon).", "r²SCAN+rVV10 spin–orbit single point in our DFT code (100 atoms): 15 s on one H200.", "r²SCAN+rVV10 spin–orbit single point with a search for a lower electronic state in our DFT code, 5 runs (98 atoms): 11 to 25 s each on one H100."]}